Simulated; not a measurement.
{"title": "A matched pair for the selective deposition of Ru: Ru(tmm)(CO)₃, with SiMe₂(NMe₂)₂ as the inhibitor, on Mo(110) and on SiOCH", "precursor": "Ru(tmm)(CO)₃ [tricarbonyl(trimethylenemethane)ruthenium]", "inhibitor": "SiMe₂(NMe₂)₂ [bis(dimethylamino)dimethylsilane]", "co-reactant": "H₂ [hydrogen]", "series": ["Selective deposition: Ru(tmm)(CO)₃ [tricarbonyl(trimethylenemethane)ruthenium], after SiMe₂(NMe₂)₂ [bis(dimethylamino)dimethylsilane], on two surfaces. The first is each member in turn, and the second is methylated amorphous SiO₂ (a model of SiOCH), with 2.8 Si–CH₃ and 1.4 OH per nm²", "Selective deposition: each precursor, after SiMe₂(NMe₂)₂ [bis(dimethylamino)dimethylsilane], on two surfaces. The first is bare Mo(110), and the second is methylated amorphous SiO₂ (a model of SiOCH), with 2.8 Si–CH₃ and 1.4 OH per nm²"], "method": "Plane-wave PAW DFT, on periodic slabs. Learned potentials quenched any glass and proposed the poses and paths, and r²SCAN+rVV10 refined the lowest, so it gives the structures, bond lengths and charges. The other functionals' energies are single points on those structures, with hybrids only where the slab has a gap. A lower pose or path may exist, and only a few sorts of first reaction were searched. On a layer those were up to three sorts at what is left of the surface, and one attack on the inhibitor.", "known_errors": "Such calculations failed our test of whether they predict a measured selectivity. A kinetic rule, which we fixed beforehand, turned their energies into a call of growth on one surface, on the other, or with no selectivity. It was right for 22 of 50 published cases (44%), where always saying “no selectivity” is right for 25. Of the 25 selective cases it got 6 and had 3 backwards, and it called 9 of the other 25 selective. Where all the functionals agreed it was right for 19 of 38. On 24 further cases it got 11, as does that same guess. This tests the slabs, the energies and that rule together, and says nothing of any one energy's accuracy. The simpler comparisons of rates that are given here weren't tested themselves, and neither they nor the methods' agreement should be read as a forecast of whether or where a film grows. Each surface is one small, ideal patch, which is taken to stay as it is. A rate is that of the most reactive site that was found, however scarce, so a face with few such sites can seem as reactive as one with many. Steps, grain boundaries, dirt, later reactions, the precursor's decomposition in the gas and the growth of nuclei are left out, so a ratio of first steps' rates isn't a film's selectivity. This method's transition states missed our check against measurements: r²SCAN+rVV10 put 18 of 19, mostly of small molecules on silicon and metals, lower against the gas than experiments do, and was off by 0.38 eV on average (76% of their mean size, or 3.7 decades in a rate at 250 °C), and rev-vdW-DF2 by 0.30 eV (59%). A second check judged r²SCAN+rVV10's mean errors by pass marks that we fixed beforehand. Its measurements are mostly of small molecules, and its desorptions mostly of weakly bound ones, near 200 K. The 55 free-energy barriers to desorption from metals were 22% off, mostly too high, which passes, but is no better than guessing one value for all (rev-vdW-DF2 was 30% off, mostly too low, and misses). Without Au and Ag r²SCAN+rVV10's error is 32%, which would miss. The 31 on bare oxides and graphite were 18% off, which passes (rev-vdW-DF2 was 29% off, and misses). The 20 prefactors of desorption were 1.5 decades off, mostly too high, which only just passes, but is no better than guessing one value for all. The 16 free-energy barriers to a first reaction on metals were 26% off, mostly too low, which misses (rev-vdW-DF2 was 26% off, mostly too low, and misses). The 14 free-energy barriers to a layer's decomposition on metals were 51% off, mostly too high, which misses, and is no better than guessing one value for all (rev-vdW-DF2 was 50% off, and misses). The worst was four times too high, in a perfect layer that left its fragments no free site, and 3 more layers gave no value. The 10 chances that a precursor reacts at a collision were 4.2 decades off, too high in 8, which misses, and is no better than guessing one value for all (rev-vdW-DF2 was 4.0 decades off, too high in 8, and misses). About half of those references are our estimates from the dose that saturates a face, whereas the calculation is for its best site. The 12 chances that H₂ or CH₄ reacts at a collision with a metal were 1.6 decades off, too high in 12, which passes (rev-vdW-DF2 was 1.0 decades off, too high in 10, and passes). The 43 full layers' densities were 27% off, which misses. On metals the outcome was right for 42 of 43 molecules that react on heating, and 18 of 27 that leave whole, which misses. Another 5 of its slowest cases hadn't ended. No rate was checked for a precursor of Mo, Ru or Hf, on a native oxide, or for any precursor on a layer. The SiOCH slab may not be in its lowest form. ", "definitions": "Energies are electronic ones, in eV, with no zero-point term. A binding energy, a top and a reaction energy count from the surface and the molecule apart, and are negative where they lie lower. A reaction's top is its highest saddle, or what stands in for one, and its products may lie higher still. Its barrier is that top above the whole molecule's bound state, as it's given. No barrier was searched between that state and the gas or a path's start, so the desorption barrier is taken as the binding's size. A reaction's values are those of the site where its path was followed, and its product may lie lower at another. A table of the fastest reaction's rates takes each method's own fastest at each temperature. But on a layer each reaction's way in from the gas was followed too, and gives the top where it's the harder step. A layer's loss counts from the intact layer, with any co-reactant apart. It's that of one of the better-held molecules, so a weaker one may go sooner, and the last ones later. A method that has no value for it is given r²SCAN+rVV10's in the fates. Those and the uptakes are a freshly dosed layer's, before any co-reactant. A star marks what is bound to the surface, and ·H a molecule or ligand that has taken up a hydrogen.", "rates": {"about": "Rates are by transition-state theory, from each named method's energies on r²SCAN+rVV10's structures, with a value for each temperature. The spread is the range of the methods' logarithms. rev-vdW-DF2 and optB88-vdW are close kin, so their agreement shows little. Gases are ideal, with their translation, rigid rotation, symmetry number and spin. Calculated vibrations are r²SCAN+rVV10's harmonic ones, of the whole molecule and of the surface's light atoms that it engages. A small imaginary one counts as real, and any under 50 cm⁻¹ is raised to that. Estimated vibrations come from a rule of ours, which turns a gas's rigid motions into soft vibrations and is fitted to calculated ones, so their prefactors are only typical ones. On 919 calculated states, most of them outside that fit, it misses the free energy's thermal part by 12% on average (about 13-fold in a rate at 280 °C), and by far more with bulky ligands, so it's shifted to match a like calculated state where there is one. For a bulky precursor that is bonded or reacting on an insulator's layer, that shift instead comes from fits of ours to how tightly its structure is held, made on about 4,000 calculated states. With each face left out in turn, they miss those states' thermal part by 5% on average (about threefold in a rate at 250 °C). They're less sure in the most crowded states, and at a top that is no saddle. On a conductor's layer the same fits are used, and are less sure, since they were made on insulators. They're corrected there by half of their mean miss on the clean face, for that precursor or else for others. Every site is taken to cover 0.2 nm², to match the calculated one, to ignore its neighbours and to trap each molecule that strikes it while it's empty. Desorption follows from that by detailed balance. “At once” marks a constant over kT/h, about 10¹³ s⁻¹, where this theory fails and no spread is given. A reaction's rate is how fast an unreacted site is converted for good, if that were its only reaction. A product can fall back until its by-product leaves, or until a further step uses it up, which is assumed to take a second. Only the time that a site spends unreacted is counted, unless a reaction's note says otherwise, so a rate can exceed that step's. A layer's group that leaves as a molecule counts as lost only once it's in the gas. An H atom that splits off an arriving molecule on a metal is assumed not to return. The rate includes the wait for a molecule, so it can't exceed the collisions, and methods that all reach that limit may still differ on the barrier. Tunnelling, other conformers and a weakly bound molecule's free gliding are left out, so the spread isn't the whole error. These are single steps on an ideal face, and not rates of growth.", "celsius": [150, 250, 350], "pressures_Pa": {"precursor": 10, "inhibitor": 100, "co-reactant": 100}}, "surfaces": {"Mo(110)": {"is": "bare Mo(110)", "work_function_eV": {"r²SCAN+rVV10": 4.74}}, "SiOCH": {"is": "methylated amorphous SiO₂ (a model of SiOCH), with 2.8 Si–CH₃ and 1.4 OH per nm²", "note": "This is one patch of 1.5 nm² of one glass, whose sites differ from each other and from other patches'. It has strained small rings, and hollows about 5 Å deep. Its methyls are all on top, where a real low-k film also has them inside, and often pores.", "slab's_band_edges_from_the_vacuum_eV": {"r²SCAN+rVV10": {"highest_filled": -7.73, "lowest_empty": -1.43}, "HSE06-D3(BJ)": {"highest_filled": -8.57, "lowest_empty": -1.24}}}}, "precursor_on_the_clean_surfaces": {"Mo(110)": {"cell": "1.12 nm², 64 atoms before the gas, 3×3 k-points and 540 eV", "doubts": ["Some of these results are doubtful; see the notes after them."], "whole_molecule": {"held_by": "4 bonds between its Ru and the face's Mo, 12 bonds between its C and the face's Mo and 3 bonds between its O and the face's Mo", "shortest_distances_Å": {"its Ru to the face's Mo": 2.58, "its C to the face's Mo": 2.08, "its O to the face's Mo": 2.05}, "its_most_stretched_bond": "Ru–C, by 74%", "bader_charge_of_the_bound_molecule_e": -3.07, "binding_energy_eV": {"r²SCAN+rVV10": -5.73, "rev-vdW-DF2": -5.14, "optB88-vdW": -4.86, "spread": "0.87 eV (15%)"}, "vibrations": "calculated", "desorption": {"log10_prefactor_per_second_at_250_C": 20.3, "log10_rate_constant_per_second": {"r²SCAN+rVV10": [-49.7, -36.3, -27.3], "rev-vdW-DF2": [-42.7, -30.7, -22.5], "optB88-vdW": [-39.4, -27.9, -20.2], "spread": [10.3, 8.4, 7.1]}}}, "fastest_reaction_by_r²SCAN+rVV10_at_250_C": {"equation": "Ru(tmm)(CO)₃ → C₇H₅O₃Ru* + H*, by C–H scission", "sort": "scission of one of its C–H bonds", "lengths_at_its_top_Å": {"C–H, parting": 1.61}, "bader_charge_of_the_gas's_atoms_at_its_end_e": -3.65, "barrier_eV": {"r²SCAN+rVV10": 0.55, "optB88-vdW": 0.58}, "top_eV": {"r²SCAN+rVV10": -5.18, "rev-vdW-DF2": -4.61, "optB88-vdW": -4.29, "spread": "0.89 eV (17%)"}, "reaction_energy_eV": {"r²SCAN+rVV10": -6.09, "rev-vdW-DF2": -5.43, "optB88-vdW": -5.11, "spread": "0.98 eV (16%)"}, "vibrations": "calculated and estimated"}, "log10_rate_of_the_fastest_reaction_per_site_per_second": {"r²SCAN+rVV10": [4.1], "rev-vdW-DF2": [4.1], "optB88-vdW": [4.1]}, "other_reactions": [{"equation": "Ru(tmm)(CO)₃ → Ru(tmm)(CO)₂* + CO*", "doubts": ["Some of these results are doubtful; see the notes after them."], "r²SCAN+rVV10": {"reaction_energy_eV": -5.9}, "notes_on_the_results": {"doubts": ["At 250 °C its product mostly falls back.", "Another proposed path, which might be lower, came to nothing in DFT.", "Its reaction energy is that of a lower form of the product, to which no way was calculated."]}}], "notes_on_the_results": {"doubts": ["The bound molecule has a bond far longer than in the gas (Ru–C, by 74%), so it's only loosely called whole. Its binding, and the barriers that count from it, are those of a molecule that has already opened or partly come apart."]}}, "SiOCH": {"cell": "1.45 nm², 109 atoms before the gas, 1×1 k-points and 540 eV", "whole_molecule": {"held_by": "1 hydrogen bond between its O and the face's H", "shortest_distances_Å": {"its O to the face's H": 2.1}, "bader_charge_of_the_bound_molecule_e": 0.0, "binding_energy_eV": {"r²SCAN+rVV10": -0.62, "rev-vdW-DF2": -0.55, "optB88-vdW": -0.78, "HSE06-D3(BJ)": -0.7, "ωB97M-V": -0.64, "spread": "0.23 eV (37%)"}, "vibrations": "calculated", "desorption": {"log10_prefactor_per_second_at_250_C": 17.4, "log10_rate_constant_per_second": {"r²SCAN+rVV10": [11.4, 12.6, "at once"], "rev-vdW-DF2": [12.3, "at once", "at once"], "optB88-vdW": [9.5, 11.0, 12.0], "HSE06-D3(BJ)": [10.5, 11.8, 12.7], "ωB97M-V": [11.2, 12.4, "at once"], "spread": [2.8, null, null]}}}, "fastest_reaction_by_r²SCAN+rVV10_at_250_C": {"equation": "O–H* + Ru(tmm)(CO)₃ → O–Ru(CO)₃(tmm·H)*", "doubts": ["Some of these results are doubtful; see the notes after them."], "sort": "addition of the face's O–H to its tmm ligand and its Ru", "lengths_at_its_top_Å": {"O–H, parting": 0.99, "H–C, forming": 1.87, "Ru–O, forming": 2.7}, "bader_charge_of_the_gas's_atoms_at_its_end_e": 0.73, "barrier_eV": {"r²SCAN+rVV10": 1.07, "rev-vdW-DF2": 1.01, "optB88-vdW": 1.0, "HSE06-D3(BJ)": 1.14, "ωB97M-V": 1.27, "spread": "0.27 eV (25%)"}, "top_eV": {"r²SCAN+rVV10": 0.46, "rev-vdW-DF2": 0.47, "optB88-vdW": 0.22, "HSE06-D3(BJ)": 0.44, "ωB97M-V": 0.63, "spread": "0.41 eV (89%)"}, "reaction_energy_eV": {"r²SCAN+rVV10": -0.94, "rev-vdW-DF2": -0.77, "optB88-vdW": -1.09, "HSE06-D3(BJ)": -0.95, "ωB97M-V": -1.05, "spread": "0.32 eV (34%)"}, "vibrations": "calculated", "log10_prefactor_per_second_at_250_C": 13.0, "notes_on_the_results": {"doubts": ["By r²SCAN+rVV10 at 250 °C its product mostly falls back, so its rate rests on the assumed further step, and would be higher if that is quicker.", "Its saddle is very loose, or another motion's.", "Its reaction energy is that of a lower form of the product, to which no way was calculated."]}}, "log10_rate_of_the_fastest_reaction_per_site_per_second": {"r²SCAN+rVV10": [-6.7, -6.1, -7.2], "rev-vdW-DF2": [-6.9, -7.6, -8.6], "optB88-vdW": [-4.0, -4.6, -6.1], "HSE06-D3(BJ)": [-6.5, -6.0, -7.2], "ωB97M-V": [-8.8, -7.3, -6.6], "spread": [4.8, 3.0, 2.5]}, "other_reactions": [{"equation": "Ru(tmm)(CO)₃ → Ru(tmm)(CO)₂* + CO", "r²SCAN+rVV10": {"reaction_energy_with_the_by_product_in_the_gas_eV": 1.17}}]}}, "inhibitor_on_the_clean_surfaces": {"Mo(110)": {"cell": "1.12 nm², 64 atoms before the gas, 3×3 k-points and 510 eV", "doubts": ["Some of these results are doubtful; see the notes after them."], "whole_molecule": {"held_by": "2 bonds between its N and the face's Mo, 2 bonds between its Si and the face's Mo and 2 bonds between its C and the face's Mo", "shortest_distances_Å": {"its N to the face's Mo": 2.25, "its Si to the face's Mo": 2.76, "its C to the face's Mo": 2.63}, "its_most_stretched_bond": "Si–N, by 16%", "bader_charge_of_the_bound_molecule_e": -0.75, "binding_energy_eV": {"r²SCAN+rVV10": -1.84, "rev-vdW-DF2": -1.55, "optB88-vdW": -1.46, "spread": "0.38 eV (21%)"}, "vibrations": "calculated", "desorption": {"log10_prefactor_per_second_at_250_C": 21.4, "log10_rate_constant_per_second": {"r²SCAN+rVV10": [-0.8, 3.5, 6.3], "rev-vdW-DF2": [2.6, 6.2, 8.7], "optB88-vdW": [3.7, 7.1, 9.4], "spread": [4.5, 3.6]}}}, "fastest_reaction_by_r²SCAN+rVV10_at_250_C": {"equation": "SiMe₂(NMe₂)₂ → C₆H₁₇N₂Si* + H*, by C–H scission", "doubts": ["Some of these results are doubtful; see the notes after them."], "sort": "scission of one of its C–H bonds", "lengths_at_its_top_Å": {"C–H, parting": 1.44}, "bader_charge_of_the_gas's_atoms_at_its_end_e": -1.15, "barrier_eV": {"r²SCAN+rVV10": 0.31, "rev-vdW-DF2": 0.27, "optB88-vdW": 0.23, "spread": "0.08 eV (26%)"}, "top_eV": {"r²SCAN+rVV10": -1.53, "rev-vdW-DF2": -1.28, "optB88-vdW": -1.23, "spread": "0.30 eV (20%)"}, "reaction_energy_eV": {"r²SCAN+rVV10": -2.79, "rev-vdW-DF2": -2.43, "optB88-vdW": -2.37, "spread": "0.42 eV (15%)"}, "vibrations": "calculated and estimated", "log10_prefactor_per_second_at_250_C": 13.2, "notes_on_the_results": {"doubts": ["Its reaction energy is that of a lower form of the product, to which no way was calculated."]}}, "log10_rate_of_the_fastest_reaction_per_site_per_second": {"r²SCAN+rVV10": [5.3, 5.3, 5.2], "rev-vdW-DF2": [5.3, 5.3, 5.2], "optB88-vdW": [5.3, 5.3, 5.2], "spread": [0.0, 0.0, 0.0]}, "other_reactions": [{"equation": "SiMe₂(NMe₂)₂ → SiMe₂(NMe₂)* + NMe₂*", "doubts": ["Some of these results are doubtful; see the notes after them."], "r²SCAN+rVV10": {"reaction_energy_eV": -2.49}, "notes_on_the_results": {"doubts": ["On its path the molecule comes near its periodic image, so the values include that contact."]}}], "notes_on_the_results": {"doubts": ["The bound molecule comes within 3.0 Å of its periodic image, so its energy includes that contact."]}}, "SiOCH": {"cell": "1.45 nm², 109 atoms before the gas, 1×1 k-points and 540 eV", "whole_molecule": {"held_by": "1 hydrogen bond between its N and the face's H", "shortest_distances_Å": {"its N to the face's H": 1.6}, "bader_charge_of_the_bound_molecule_e": 0.1, "binding_energy_eV": {"r²SCAN+rVV10": -0.92, "rev-vdW-DF2": -0.86, "optB88-vdW": -1.1, "HSE06-D3(BJ)": -0.95, "ωB97M-V": -0.9, "spread": "0.24 eV (26%)"}, "vibrations": "calculated", "desorption": {"log10_prefactor_per_second_at_250_C": 18.3, "log10_rate_constant_per_second": {"r²SCAN+rVV10": [8.5, 10.4, 11.6], "rev-vdW-DF2": [9.1, 10.8, 12.0], "optB88-vdW": [6.3, 8.6, 10.1], "HSE06-D3(BJ)": [8.0, 10.0, 11.3], "ωB97M-V": [8.6, 10.5, 11.7], "spread": [2.8, 2.2, 1.9]}}}, "fastest_reaction_by_r²SCAN+rVV10_at_250_C": {"equation": "O–H* + SiMe₂(NMe₂)₂ → O–SiMe₂(NMe₂)* + HNMe₂", "sort": "exchange of its NMe₂ with the face's O–H", "lengths_at_its_top_Å": {"O–H, parting": 1.72, "H–N, forming": 1.04, "Si–O, forming": 2.26}, "barrier_eV": {"r²SCAN+rVV10": 0.56, "rev-vdW-DF2": 0.56, "optB88-vdW": 0.52, "HSE06-D3(BJ)": 0.6, "ωB97M-V": 0.48, "spread": "0.12 eV (21%)"}, "top_eV": {"r²SCAN+rVV10": -0.36, "rev-vdW-DF2": -0.31, "optB88-vdW": -0.58, "HSE06-D3(BJ)": -0.35, "ωB97M-V": -0.42, "spread": "0.27 eV (75%)"}, "reaction_energy_with_the_by_product_in_the_gas_eV": {"r²SCAN+rVV10": -1.1, "rev-vdW-DF2": -1.01, "optB88-vdW": -1.2, "HSE06-D3(BJ)": -1.18, "ωB97M-V": -1.14, "spread": "0.19 eV (17%)"}, "desorption_barrier_of_the_by_product_eV": {"r²SCAN+rVV10": 0.42, "rev-vdW-DF2": 0.39, "optB88-vdW": 0.57, "HSE06-D3(BJ)": 0.47, "ωB97M-V": 0.46, "spread": "0.18 eV (43%)"}, "vibrations": "calculated", "log10_prefactor_per_second_at_250_C": 11.1}, "log10_rate_of_the_fastest_reaction_per_site_per_second": {"r²SCAN+rVV10": [0.3, -0.2, -0.5], "rev-vdW-DF2": [-0.3, -0.6, -0.9], "optB88-vdW": [2.9, 2.0, 1.3], "HSE06-D3(BJ)": [0.3, -0.2, -0.5], "ωB97M-V": [1.1, 0.5, 0.1], "spread": [3.2, 2.6, 2.2]}}}, "inhibitor_layers": {"Mo(110)": {"form": "a layer of SiC₆H₁₇N₂ from SiMe₂(NMe₂)₂, held by C–Mo and N–Mo bonds (SiMe₂(NMe₂)₂ → SiC₆H₁₇N₂* + ½ H₂)", "doubts": ["Some of these results are doubtful; see the notes after them."], "molecules_in_the_cell": 3, "molecules_per_nm2": 2.0, "height_Å": 5.6, "bonds_to_the_face": {"C–Mo": {"for_each_molecule": 2.3, "mean_Å": 2.39}, "N–Mo": {"for_each_molecule": 1.7, "mean_Å": 2.5}}, "share_of_the_face_hidden_from_above": 0.94, "widest_opening_from_above_Å": 1.3, "widest_opening_with_one_missing_Å": 5.2, "energy_of_adding_the_first_eV": {"r²SCAN+rVV10": -2.08, "rev-vdW-DF2": -1.85, "optB88-vdW": -1.8, "spread": "0.28 eV (13%)"}, "loss_by_heat": {"equation": "C₆H₁₇N₂Si* → CH₂* + C₅H₁₅N₂Si*", "doubts": ["Only the scission of one of each molecule's Si–C bonds was searched. Its other bonds may part far sooner.", "Some of these results are doubtful; see the notes after them."], "top_eV": {"r²SCAN+rVV10": 0.24, "rev-vdW-DF2": 0.2, "optB88-vdW": 0.29, "spread": "0.09 eV (37%)"}, "reaction_energy_eV": {"r²SCAN+rVV10": -0.36, "rev-vdW-DF2": -0.3, "optB88-vdW": -0.18, "spread": "0.18 eV (50%)"}, "vibrations": "calculated and estimated", "log10_rate_of_crossing_its_top_per_molecule_per_second": {"r²SCAN+rVV10": [10.2, 10.7, 11.1], "rev-vdW-DF2": [10.7, 11.1, 11.4], "optB88-vdW": [9.7, 10.3, 10.7], "spread": [1.0, 0.8, 0.7]}, "notes_on_the_results": {"doubts": ["By r²SCAN+rVV10 at 250 °C its product mostly falls back, so its rate of crossing is an upper limit on its decomposing by this path.", "In C₆H₁₇N₂Si* → CH₂* + C₅H₁₅N₂Si* nothing was followed to the gas. Its products lie where the path ended, which may be far above their lowest places. So the molecule may decompose nearly as fast as it crosses that top."]}}, "notes_on_the_results": {"doubts": ["The program warned of the cell with 4 molecules (density in vacuum)."]}}, "SiOCH": {"form": "a layer of SiC₄H₁₂N from SiMe₂(NMe₂)₂, held by Si–O bonds, in place of some of the face's H (SiMe₂(NMe₂)₂ + H* → SiC₄H₁₂N* + C₂H₇N)", "doubts": ["Some of these results are doubtful; see the notes after them."], "molecules_in_the_cell": 1, "molecules_per_nm2": 0.7, "height_Å": 3.2, "bonds_to_the_face": {"Si–O": {"for_each_molecule": 1.0, "mean_Å": 1.64}}, "share_of_the_face_hidden_from_above": 0.26, "widest_opening_from_above_Å": 9.1, "face's_protons_left_in_the_cell": {"O–H": 1}, "energy_of_adding_the_first_eV": {"r²SCAN+rVV10": -1.12, "rev-vdW-DF2": -1.04, "optB88-vdW": -1.25, "HSE06-D3(BJ)": -1.21, "ωB97M-V": -1.17, "spread": "0.21 eV (19%)"}, "loss_by_H₂": {"equation": "C₄H₁₂NSi* + H₂ → C₄H₁₃NSi + H*", "top_eV": {"r²SCAN+rVV10": 2.5, "rev-vdW-DF2": 2.39, "optB88-vdW": 2.48, "HSE06-D3(BJ)": 2.52, "ωB97M-V": 2.64, "spread": "0.25 eV (10%)"}, "reaction_energy_with_the_by_product_in_the_gas_eV": {"r²SCAN+rVV10": 1.63, "rev-vdW-DF2": 1.53, "optB88-vdW": 1.8, "HSE06-D3(BJ)": 1.63, "ωB97M-V": 1.66, "spread": "0.27 eV (17%)"}, "vibrations": "calculated", "log10_rate_per_molecule_per_second": {"r²SCAN+rVV10": [-27.3, -21.5, -17.5], "rev-vdW-DF2": [-25.9, -20.4, -16.6], "optB88-vdW": [-27.0, -21.2, -17.3], "HSE06-D3(BJ)": [-27.5, -21.6, -17.6], "ωB97M-V": [-28.9, -22.8, -18.6], "spread": [3.0, 2.4, 2.0]}}, "notes_on_the_results": {"doubts": ["The layer that we call full hides 26% of the face, not counting the face's own groups, and has an opening 9.1 Å wide. One more molecule can be added, and only our criterion on its energy stops the layer there."]}}}, "precursor_on_a_full_layer": {"Mo(110)": {"note": "These take the layer as given, though r²SCAN+rVV10 doesn't show it to stay at 150 or 250 or 350 °C.", "whole_molecule": {"held_by": "no bond or hydrogen bond, going by distances", "shortest_distances_Å": {"its O to an inhibitor's H": 2.56}, "height_of_its_Ru_above_the_undisturbed_layer's_highest_heavy_atom_Å": 1.8, "bader_charge_of_the_bound_molecule_e": -0.03, "binding_energy_eV": {"r²SCAN+rVV10": -0.48, "rev-vdW-DF2": -0.38, "optB88-vdW": -0.6, "spread": "0.22 eV (46%)"}, "vibrations": "estimated", "desorption": {"log10_rate_constant_per_second": {"r²SCAN+rVV10": ["at once", "at once", "at once"], "rev-vdW-DF2": ["at once", "at once", "at once"], "optB88-vdW": [11.8, 12.9, "at once"]}}}, "fastest_reaction_by_r²SCAN+rVV10_at_250_C": {"equation": "Ru(tmm)(CO)₃ → C₇H₅O₃Ru* + H*, by C–H scission", "doubts": ["Some of these results are doubtful; see the notes after them."], "sort": "scission of one of its C–H bonds", "lengths_at_its_top_Å": {"C–H, parting": 1.58}, "barrier_eV": "Its top lies below the bound state that is given.", "top_eV": {"rev-vdW-DF2": -0.28, "optB88-vdW": -0.31}, "reaction_energy_eV": {"r²SCAN+rVV10": -0.92, "rev-vdW-DF2": -0.64, "optB88-vdW": -0.71, "spread": "0.28 eV (30%)"}, "vibrations": "estimated", "notes_on_the_results": {"doubts": ["By r²SCAN+rVV10 at 250 °C its H could return within a second, so its rate holds only if that H is carried off.", "Its saddle wasn't followed down to the reactants and the products.", "The search moved inhibitors by up to 3.1 Å across the face, and the energies include that. No barrier to those moves was calculated, so the layer may block more than this shows."]}}, "log10_rate_of_the_fastest_reaction_per_site_per_second": {"rev-vdW-DF2": [2.7, 1.7, 1.0], "optB88-vdW": [3.8, 3.2, 2.7]}, "notes_on_the_results": {"doubts": ["The whole precursor binds more strongly once it has entered between the inhibitors, which is listed as a reaction."]}}, "SiOCH": {"cell": "1.45 nm², with 126 atoms in the slab and its layer, 1×1 k-points and a cutoff of 540 eV", "whole_molecule": {"held_by": "no bond or hydrogen bond, going by distances", "shortest_distances_Å": {"its H to the face's Si": 2.91}, "height_of_its_Ru_above_the_undisturbed_layer's_highest_heavy_atom_Å": -0.1, "bader_charge_of_the_bound_molecule_e": -0.01, "binding_energy_eV": {"r²SCAN+rVV10": -0.59, "rev-vdW-DF2": -0.53, "optB88-vdW": -0.8, "HSE06-D3(BJ)": -0.67, "ωB97M-V": -0.62, "spread": "0.27 eV (46%)"}, "vibrations": "estimated", "desorption": {"log10_prefactor_per_second_at_250_C": 17.6, "log10_rate_constant_per_second": {"r²SCAN+rVV10": [11.8, 13.0, "at once"], "rev-vdW-DF2": [12.5, "at once", "at once"], "optB88-vdW": [9.3, 10.9, 12.0], "HSE06-D3(BJ)": [10.9, 12.2, 13.0], "ωB97M-V": [11.4, 12.6, "at once"], "spread": [3.2, null, null]}}}, "fastest_reaction_by_r²SCAN+rVV10_at_250_C": {"equation": "O–H* + Ru(tmm)(CO)₃ → O–Ru(CO)₃(tmm·H)*", "doubts": ["Some of these results are doubtful; see the notes after them."], "sort": "addition of the face's O–H to its tmm ligand and its Ru", "lengths_at_its_top_Å": {"O–H, parting": 1.13, "H–C, forming": 1.52, "Ru–O, forming": 2.19}, "barrier_eV": {"r²SCAN+rVV10": 1.3, "rev-vdW-DF2": 1.31, "optB88-vdW": 1.26, "HSE06-D3(BJ)": 1.44, "ωB97M-V": 1.46, "spread": "0.20 eV (15%)"}, "top_eV": {"r²SCAN+rVV10": 0.71, "rev-vdW-DF2": 0.77, "optB88-vdW": 0.46, "HSE06-D3(BJ)": 0.77, "ωB97M-V": 0.84, "spread": "0.38 eV (54%)"}, "reaction_energy_eV": {"rev-vdW-DF2": 0.0, "optB88-vdW": -0.39, "HSE06-D3(BJ)": -0.1, "ωB97M-V": -0.26}, "vibrations": "estimated", "log10_prefactor_per_second_at_250_C": 12.4, "notes_on_the_results": {"doubts": ["By r²SCAN+rVV10 at 250 °C its product mostly falls back, so its rate rests on the assumed further step, and would be higher if that is quicker.", "Its saddle wasn't followed down to the reactants and the products.", "Its product is a lower form that another search met, perhaps at another place, and no path to that form was searched."]}}, "log10_rate_of_the_fastest_reaction_per_site_per_second": {"rev-vdW-DF2": [-14.9, -14.7, -12.6], "optB88-vdW": [-10.2, -10.9, -10.5], "HSE06-D3(BJ)": [-13.8, -13.8, -12.5], "ωB97M-V": [-11.9, -12.2, -11.0]}, "other_reactions": [{"equation": "[C₄H₁₂NSi]* + Ru(tmm)(CO)₃ → [C₄H₁₂NSi]Ru(tmm)(CO)₂* + CO, where the inhibitor's group is in square brackets", "doubts": ["Some of these results are doubtful; see the notes after them."], "r²SCAN+rVV10": {"reaction_energy_with_the_by_product_in_the_gas_eV": 0.77}, "notes_on_the_results": {"doubts": ["Its saddle wasn't followed down to the reactants and the products."]}}]}}, "precursor_on_a_layer_with_one_molecule_missing": {"Mo(110)": {"note": "These take the layer as given, though r²SCAN+rVV10 doesn't show it to stay at 150 or 250 or 350 °C.", "doubts": ["Some of these results are doubtful; see the notes after them."], "not_searched": ["No further reaction was searched, since in the learned potential the precursor reacts freely with the face itself."], "whole_molecule": {"held_by": "bonding of its C to the face's Mo, bonding of its Ru to the face's Mo, bonding of its O to the face's Mo and bonding of its H to the face's Mo", "shortest_distances_Å": {"its C to the face's Mo": 2.09, "its Ru to the face's Mo": 2.61}, "height_of_its_Ru_above_the_undisturbed_layer's_highest_heavy_atom_Å": -2.5, "bader_charge_of_the_bound_molecule_e": -3.38, "binding_energy_eV": {"r²SCAN+rVV10": -5.38, "rev-vdW-DF2": -4.83, "optB88-vdW": -4.65, "spread": "0.73 eV (14%)"}, "vibrations": "estimated", "desorption": {"log10_prefactor_per_second_at_250_C": 20.1, "log10_rate_constant_per_second": {"r²SCAN+rVV10": [-44.2, -31.9, -23.6], "rev-vdW-DF2": [-37.7, -26.6, -19.2], "optB88-vdW": [-35.5, -24.9, -17.7], "spread": [8.7, 7.0, 5.9]}}}, "fastest_reaction_by_r²SCAN+rVV10_at_250_C": {"equation": "Ru(tmm)(CO)₃ → Ru(tmm)(CO)₂* + CO*", "doubts": ["Some of these results are doubtful; see the notes after them."], "sort": "scission of its Ru–CO bond", "lengths_at_its_top_Å": {"Ru–C, parting": 2.78}, "barrier_eV": {"r²SCAN+rVV10": 0.38, "rev-vdW-DF2": 0.37, "optB88-vdW": 0.31, "spread": "0.07 eV (18%)"}, "top_eV": {"r²SCAN+rVV10": -5.0, "rev-vdW-DF2": -4.46, "optB88-vdW": -4.34, "spread": "0.66 eV (13%)"}, "reaction_energy_eV": {"r²SCAN+rVV10": -5.02, "rev-vdW-DF2": -4.43, "optB88-vdW": -4.32, "spread": "0.70 eV (14%)"}, "vibrations": "estimated", "log10_prefactor_per_second_at_250_C": 13.0, "notes_on_the_results": {"doubts": ["By r²SCAN+rVV10 at 250 °C its product mostly falls back, so its rate rests on the assumed further step, and would be higher if that is quicker, as when its parts move apart on the metal or one of them desorbs.", "Its saddle wasn't followed down to the reactants and the products.", "The search moved inhibitors by up to 2.3 Å across the face, and the energies include that. No barrier to those moves was calculated, so the layer may block more than this shows."]}}, "notes_on_the_results": {"doubts": ["It counts as whole here, but has taken so much charge from the surface that it has all but reacted.", "The search moved inhibitors by up to 2.6 Å across the face, and the energies include that. No barrier to those moves was calculated, so the layer may block more than this shows."]}}, "SiOCH": "The cell holds one molecule, so this is the clean surface."}, "comparison": {"about": "These are calculated steps on ideal slabs, and no forecast of whether or where a film grows, even where the methods agree. A rule that we built on such steps called 22 of 50 published cases of selective deposition rightly (44%), where always saying “no selectivity” gets 25. What follows comes from the same states as the rates above. The precursor's uptake is how often an empty site gains it for at least a second. Where the bound molecule stays that long, every collision is assumed to count, less any that a calculated saddle before that state turns back. Otherwise it's the collisions times the chance of its likeliest reaction that leaves its central atom there. It has a range where a product can fall back or carry that atom off, or where the whole molecule, if it ignored its neighbours, would fill most sites but leaves within a second, as the further step that uses that state up takes a second or no time. Where r²SCAN+rVV10 has a by-product leave within that second, its calculated exit is the further step, and gives no range. By our own criterion the inhibitor stays where a lone molecule takes the layer's form within 100 s at 100 Pa, and then can't return to the gas within a second. A form that loses an H to a metal, or an acidic one to a bare metallic nitride's N or a metal's adsorbed O (whose hop to the metal is assumed), stays instead unless it's over 0.2 eV uphill in free energy, with that H adsorbed or gone as H₂ at 0.1 Pa, and always where we lack the H's energy. The layer is then taken to be complete, unless heat removes one of its molecules, or takes one over the top of a scission on a metal (other than a β hydrogen's), within a second, which may only thin it, and the precursor then has no rate. Nor has it where a form that wouldn't last crosses such a top, or loses one of two fragments other than H, sooner than it returns to the gas. Otherwise, where no form stays the surface is taken to be clean, though a few molecules may still break there, and where only another form does, whose layer wasn't calculated, the precursor has no rate. A layer is full by our own cut-off on what a further molecule gains, and a missing molecule's site is as it was before the inhibitor came. Further bonds, cross-links and reactions of a molecule's leftover ligands are left out, and only a few sorts of loss were searched. A form that has given off a by-product is assumed not to return, though on a hydroxylated oxide it might, by taking a neighbouring OH's proton.", "the_inhibitor's_fate": {"Mo(110)": {"note": "These leave out a possible way of decomposing, which wasn't searched.", "r²SCAN+rVV10": ["thins or decomposes", "thins or decomposes", "thins or decomposes"], "rev-vdW-DF2": ["thins or decomposes", "thins or decomposes", "thins or decomposes"], "optB88-vdW": ["thins or decomposes", "thins or decomposes", "thins or decomposes"]}, "SiOCH": {"note": "These leave out its decomposition, which has no calculated rate.", "r²SCAN+rVV10": ["stays", "stays", "stays"], "rev-vdW-DF2": ["stays", "stays", "stays"], "optB88-vdW": ["stays", "stays", "stays"], "HSE06-D3(BJ)": ["stays", "stays", "stays"], "ωB97M-V": ["stays", "stays", "stays"]}}, "log10_of_the_precursor's_uptake_on_Mo(110)_over_that_on_SiOCH": {"without the inhibitor": {"r²SCAN+rVV10": [11.0, 10.3, "8.9 to 11.4"], "rev-vdW-DF2": [11.2, "9.9 to 11.8", "9.0 to 12.7"], "optB88-vdW": [8.2, "7.5 to 8.8", "7.0 to 10.2"], "spread": [3.0, 3.0, 2.5]}}, "at_250_C": {"the inhibitor": "By r²SCAN+rVV10, on Mo(110) the inhibitor thins or decomposes, and on SiOCH it stays. On Mo(110) heat breaks up a better-held molecule of the layer in very roughly 10^-11 s (C₆H₁₇N₂Si* → CH₂* + C₅H₁₅N₂Si*, -0.4 eV), though its fragments may rejoin. What that leaves can differ from the calculated gap. On SiOCH one more molecule would still lower the free energy, by about 0.5 eV, so a real layer may be denser, and may block better. On SiOCH the layer that we call full hides only 26% of the face, not counting any groups of the face's own. On SiOCH each of its molecules keeps a reactive group on its Si, whose further reactions are left out. On SiOCH no rate is given for the layer's loss by heat.", "without the inhibitor": "By r²SCAN+rVV10, on Mo(110) the precursor binds by 5.7 eV and stays, and is assumed to be taken up at every collision, which is an upper limit, as any barrier on its way in is left out. On Mo(110) its bound state already has a bond far longer than in the gas, and so is partly reacted. On SiOCH the precursor is taken up by reacting (O–H* + Ru(tmm)(CO)₃ → O–Ru(CO)₃(tmm·H)*), at about 10^-6 s⁻¹. On SiOCH that reaction may have an easier way than the one that is given, so the rate may be too low. Its calculated uptake is at least tenfold faster on Mo(110) by all 3 methods."}}}